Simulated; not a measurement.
{"formula": "YPt4GaAl2", "space_group": "R-3m", "property": "plasma frequency and Fermi velocity", "method": {"name": "r²SCAN", "program": "The DFT code and BoltzTraP2 26.3.1", "known_error": "In our tests on 28 metals, its plasma frequencies missed the measured ones by 13% in the median and were mostly too high, most of all in the magnets Fe and FeSn, at 1.7 and 2.6 times the measured."}, "notes": ["BoltzTraP2 interpolated the bands from 169 irreducible k-points. The sums over the Fermi surface are at 300 K, without spin–orbit coupling. The plasma frequency is Drude's, unscreened. All electrons are taken to have one mean free path λ, which isn't calculated. Correlations that make electrons heavier are left out."], "values": {"plasma_frequency_eV": 5.07, "rms_fermi_velocity_1e5_m_per_s": 9.03, "resistivity_times_mean_free_path_1e-16_ohm_m2": 17.7, "lowest_plasma_frequency_eV": 3.44, "highest_plasma_frequency_eV": 5.71, "resistivity_times_mean_free_path_along_best_axis_1e-16_ohm_m2": 13.9, "resistivity_times_mean_free_path_along_worst_axis_1e-16_ohm_m2": 40.3}, "structure": {"cell": {"a": 4.251, "c": 25.929}, "sites": [["Y", "3a", 0, 0, 0], ["Pt", "6c", 0, 0, 0.1348], ["Pt", "6c", 0, 0, 0.4031], ["Ga", "3b", 0, 0, 0.5], ["Al", "6c", 0, 0, 0.2438]], "relaxed_in": "r²SCAN", "starting_structure": "a calculated one from the Alexandria database"}, "ground_state": {"method": "r²SCAN", "program": "dft", "energy_above_hull_meV_per_atom": 86, "magnetic_order": "none"}, "notes_on_the_results": {"notes": ["The plasma frequency is 5.71 eV in the ab plane and 3.44 along c, with a root mean square of 5.07. On their own k-mesh, these sums have 0.20 states per eV and atom at the Fermi level.", "The resistivity times λ is 13.9 × 10⁻¹⁶ Ω m² in the ab plane and 40.3 along c, with a harmonic mean of 17.7."]}, "run_times": {"this_property": ["r²SCAN single point with band energies (8 atoms, 392 k-points, bands at 66 k-points): 14 s on 4 vCPUs (AMD EPYC).", "r²SCAN single point with band energies, 2 runs (8 atoms, 392 k-points): 8 s (bands at 169 k-points) and 41 s (bands at 320 k-points) on 16 vCPUs.", "BoltzTraP2, band interpolation and Boltzmann transport, 2 runs (8 atoms, 5 bands): 15 s (169 irreducible k-points) and 19 s (66 irreducible k-points) on 4 vCPUs (AMD EPYC).", "Together these used 16 vCPU-minutes."]}}